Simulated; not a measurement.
{"formula": "TbBiBr6", "space_group": "C2", "property": "electric field gradients and quadrupole couplings", "method": {"name": "r²SCAN+rVV10", "program": "our DFT code", "known_error": "In our tests on 74 crystals, 83 quadrupole couplings of various elements lay typically 10% from the measured ones, and within 25% four times in five, though small ones can be far off."}, "notes": ["The gradients are for atoms at rest. Vzz is the tensor's principal value of largest size. A coupling is the size of eQVzz/h, for the isotope's tabulated quadrupole moment Q (Stone, IAEA, INDC(NDS)-0833, 2021, and for Bi arXiv:2503.19488). A site's number counts its element's sites in the structure's order. The gradients are calculated with harder PAW data than usual, which can change the gradients at elements other than Bi by about a tenth.", "Spin–orbit coupling is left out, which can move the gradients at and beside Bi. In our tests it moved some heavy elements' by next to nothing, and Bi's in Bi₂Se₃ by over half.", "Any hyperfine field from the 4f moments of Tb is left out.", "The remaining notes are on the crystal's structure and ground state.", "Tb is calculated as trivalent, with its 4f electrons held in the core, so their moment and levels are left out. Its PAW file is pslibrary's, regenerated with an added f projector that was set by agreement with VASP.", "Without spin–orbit coupling, the gap in r²SCAN+rVV10 of a compound of Pb, Bi or Po can be far wider than the real one, as it is in PbTe and Bi₂Te₃.", "With spin–orbit coupling a gap in r²SCAN+rVV10 is usually too narrow, so it needn't be nearer the real one than the gap without.", "The ground state's values with spin–orbit coupling are our DFT code's without it, plus the changes that VASP finds in r²SCAN, since our DFT code can't add it with our PAW files that hold 4f electrons in the core."], "caution": "The crystal's structure or ground state is in some doubt; see the notes after the results.", "structure": {"cell": {"a": 7.132, "b": 12.337, "c": 6.779, "beta": 110.38}, "sites": [["Tb", "2a", 0, 0, 0], ["Bi", "2a", 0, 0.6673, 0], ["Br", "4c", 0.2413, 0.0032, 0.7493], ["Br", "4c", 0.2375, 0.8369, 0.2573], ["Br", "4c", 0.2499, 0.6603, 0.748]], "relaxed_in": "r²SCAN+rVV10", "starting_structure": "a calculated one from the Open Quantum Materials Database"}, "values": {"sites": {"Tb": {"Vzz_1e21_V_per_m2": null}, "Bi": {"Vzz_1e21_V_per_m2": -0.24, "asymmetry": 0.6, "Vzz_axis": "along b", "isotope": "209Bi", "quadrupole_coupling_size_MHz": 2.48, "highest_NQR_line_MHz": 0.401}, "Br1": {"Vzz_1e21_V_per_m2": 18.8, "asymmetry": 0.78, "isotope": "79Br", "quadrupole_coupling_size_MHz": 140, "highest_NQR_line_MHz": 77.1}, "Br2": {"Vzz_1e21_V_per_m2": 18.9, "asymmetry": 0.79, "isotope": "79Br", "quadrupole_coupling_size_MHz": 141, "highest_NQR_line_MHz": 77.4}, "Br3": {"Vzz_1e21_V_per_m2": 18.9, "asymmetry": 0.78, "isotope": "79Br", "quadrupole_coupling_size_MHz": 141, "highest_NQR_line_MHz": 77.5}}}, "ground_state": {"method": "r²SCAN+rVV10", "program": "our DFT code", "energy_above_hull_meV_per_atom": 7, "magnetic_order_without_4f_moments": "none"}, "notes_on_the_results": {"notes": ["In 10²¹ V/m², Vzz comes out as +1.28 (asymmetry 0.02) at Tb. That isn't given as a value, since the 4f electrons are frozen as a round shell, which leaves out their own gradient.", "By Löwdin's projections, Bi's p orbital along the axis of Vzz holds 0.67 electrons, and the two across it 0.66 each on average. These counts move charge from anions to cations, so they compare only between sites with like neighbours, and to about 0.03 electron. In our tests an imbalance of under 0.2 electron followed the gradient poorly.", "The remaining notes are on the crystal's structure and ground state.", "The ground state's band edges weren't searched for again with spin–orbit coupling, so its gap with that may be too wide."]}, "run_times": {"this_property": ["Our DFT code, r²SCAN+rVV10 single point with electric field gradients (8 atoms, 135 k-points, 800 eV cutoff): 1.9 min on 4 vCPUs (Intel Xeon).", "Our DFT code, r²SCAN+rVV10 single point (8 atoms, 135 k-points): 55 s on 4 vCPUs (Intel Xeon).", "Together these used 11 vCPU-minutes."]}}